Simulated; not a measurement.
{"material": "amorphous Ta₅₁Zr₄₉ oxide", "family": "amorphous high-κ oxides", "design": {"base": "Zr", "second": "Ta", "second_percent": 51, "third": null, "third_percent": 0, "fourth": null, "fourth_percent": 0, "nitrogen": 0}, "nominal_atomic_percent": {"O": 69.28, "Ta": 15.67, "Zr": 15.05}, "method": "One cell of this glass, which learned potentials quenched from the melt and DFT then relaxed. One cell's values scatter about the glass's. Springs kept the hot anions from pairing. So fast a quench leaves more disorder than a real glass has, and the composition may really crystallise or unmix. VASP then calculated the cells in r²SCAN+rVV10 at one k-point, without spin. A cell counts as relaxed if no force is over 0.15 eV/Å. A learned potential proposes how the ions follow a strain or a field, and directions in which it slides are pinned. That can leave one cell's modulus a fifth too high. The moduli are Voigt's averages, an upper bound. Neighbours are counted within 1.32 times the cation's usual distance to its three nearest anions, and their means are over the cations. The mean bond length averages each kind of bond's median. The formation energy is from the elements' crystals and molecules, whose runs had their own cutoff and k-meshes, with no correction. The electrons' responses are plain r²SCAN's. The spectrum is of independent electrons on a finer mesh, with the empty bands raised by HSE06's shift. Tauc's line is fitted where α is 30,000 to 200,000 per cm, and no gap is given where it ends well below the cells' lowest transitions. The index is at 633 nm, from ε∞ in a finite field, with that spectrum's dispersion.", "check_against_measurements": {"summary": "Against measurements on dense films and bulk glasses of oxides and oxynitrides, this method's mean error, and its root-mean-square error in a change, were: density 1% low and 5% (45 cases); Young's modulus 18% low and 21% (29 cases); index 1% high and 3% (34 cases); dielectric constant κ 3% low and 37% (76 cases); Tauc gap 13% low and 23% (31 cases, and 1 with no value). Over amorphous materials of all sorts, they were 1% high and 2% for 50 bond lengths, and 1% high and 13% for 53 coordination numbers. No formation energy or thermal conductivity was compared.", "properties": {"density": {"bar": "met", "least_change_taken_as_resolved": "12%"}, "Young's modulus": {"bar": "missed, with an error in a change of 21% (23% among films), against a bar of 11% and 64% for predicting no change", "least_change_taken_as_resolved": "26%"}, "refractive index": {"bar": "missed, with an error in a change of 4.1% among films, against a bar of 3.5% and 19% for predicting no change", "least_change_taken_as_resolved": "7%"}, "dielectric constant κ": {"bar": "missed, with an error in a change of 37% (45% among films), against a bar of 15% and 90% for predicting no change", "least_change_taken_as_resolved": "57%"}, "Tauc gap": {"bar": "missed, with an error in a change of 23%, against a bar of 9% and 39% for predicting no change", "least_change_taken_as_resolved": "26%"}, "mean bond length": {"bar": "missed, with an error in a change of 2.7% among films, against a bar of 2% and 22% for predicting no change", "least_change_taken_as_resolved": "4%"}, "mean coordination number": {"bar": "missed, with an error in a change of 13% (15% among films), against a bar of 10% and 69% for predicting no change", "least_change_taken_as_resolved": "17%"}}}, "known_limit": "In the comparison with measurements, five of nine films with much La or Zr had a calculated κ of 1.6 to 1.8 times the measured one, though two of LaLuO₃ had a third too little. So a rise in κ that comes from adding either may not be real.", "atoms_in_the_cell": {"O": 72, "Ta": 16, "Zr": 16}, "density_g_per_cm3": 7.189, "youngs_modulus_gpa": 131.691, "mean_coordination": 6.375, "mean_bond_length_angstrom": 2.067, "formation_energy_ev_per_atom": -3.342, "bulk_modulus_gpa": 130.307, "shear_modulus_gpa": 49.45, "failures": [], "structure_from_the_learned_potential": {"cubic_cell_side_angstrom": 10.876, "positions_angstrom": {"O": [[4.63, 9.965, 8.877], [8.345, 0.644, 0.223], [0.162, 9.498, 9.979], [6.029, 7.481, 10.587], [7.193, 3.41, 4.896], [1.201, 1.506, 7.379], [7.037, 8.431, 2.393], [5.415, 1.875, 4.124], [5.752, 10.208, 0.279], [9.234, 3.441, 0.095], [4.397, 5.202, 0.32], [4.246, 0.312, 6.475], [1.929, 3.295, 5.63], [3.249, 1.479, 8.802], [10.1, 3.236, 5.999], [8.632, 9.213, 4.554], [0.7, 3.132, 3.42], [10.772, 3.712, 8.733], [7.654, 0.658, 5.373], [9.181, 10.315, 2.239], [9.205, 4.504, 3.623], [7.159, 4.019, 9.773], [5.875, 1.746, 9.555], [2.519, 3.783, 8.011], [0.615, 5.398, 5.034], [4.17, 8.034, 1.262], [2.19, 6.65, 3.372], [10.238, 6.337, 10.129], [3.531, 5.341, 4.931], [2.532, 1.079, 4.995], [3.438, 3.336, 3.347], [5.147, 4.993, 8.392], [10.137, 0.3, 6.563], [9.839, 5.547, 7.184], [7.898, 2.032, 7.854], [5.358, 4.697, 2.605], [1.812, 9.746, 7.466], [7.601, 4.579, 7.462], [7.783, 2.766, 2.154], [5.283, 2.404, 1.009], [5.342, 7.141, 3.643], [9.162, 10.218, 8.575], [4.696, 2.963, 6.573], [6.833, 10.116, 7.493], [3.02, 7.423, 9.731], [1.501, 7.522, 0.97], [5.946, 5.476, 5.874], [0.537, 8.359, 5.046], [0.581, 9.776, 1.778], [6.787, 0.3, 2.641], [2.11, 4.743, 1.791], [1.844, 4.882, 10.114], [3.108, 10.005, 10.754], [10.44, 5.18, 1.709], [6.604, 7.863, 6.266], [9.393, 1.822, 3.822], [5.584, 9.645, 4.776], [2.866, 2.494, 0.251], [8.7, 9.01, 0.162], [7.955, 6.825, 8.63], [0.279, 0.999, 9.704], [3.611, 0.278, 2.111], [3.204, 9.134, 3.666], [4.975, 7.507, 8.181], [1.813, 6.32, 7.446], [0.395, 10.834, 4.146], [8.054, 6.584, 4.393], [10.089, 7.643, 2.698], [3.321, 8.06, 6.088], [7.646, 5.986, 1.446], [10.831, 1.467, 1.265], [10.624, 8.367, 7.717]], "Ta": [[10.301, 9.399, 3.558], [6.378, 6.306, 7.501], [10.27, 10.733, 0.514], [8.242, 0.376, 7.143], [7.338, 9.982, 1.258], [3.101, 1.835, 6.79], [0.245, 10.626, 8.209], [3.951, 3.733, 1.481], [8.96, 6.158, 2.715], [4.504, 8.526, 10.145], [3.589, 7.337, 4.338], [0.924, 5.902, 0.569], [1.301, 8.078, 6.683], [6.955, 8.347, 4.403], [1.91, 4.645, 3.876], [7.441, 1.728, 3.835]], "Zr": [[5.064, 9.386, 7.012], [0.385, 1.771, 5.028], [5.641, 6.534, 1.466], [2.591, 9.319, 1.686], [5.157, 3.974, 4.614], [0.749, 4.498, 6.932], [6.16, 3.126, 8.129], [4.262, 0.88, 10.593], [8.76, 4.673, 5.634], [9.387, 8.136, 9.383], [7.342, 2.482, 0.187], [9.901, 3.056, 2.114], [4.131, 0.263, 4.025], [1.573, 2.667, 9.485], [3.293, 5.688, 8.86], [9.065, 4.769, 9.155]]}}, "structure_relaxed_by_dft": {"cubic_cell_side_angstrom": 10.835, "positions_angstrom": {"O": [[4.6, 9.967, 8.851], [8.319, 0.636, 0.229], [0.172, 9.453, 9.954], [6.024, 7.452, 10.535], [7.173, 3.397, 4.89], [1.186, 1.504, 7.345], [7.041, 8.363, 2.379], [5.397, 1.885, 4.082], [5.716, 10.153, 0.279], [9.199, 3.435, 0.083], [4.353, 5.167, 0.271], [4.232, 0.331, 6.433], [1.928, 3.304, 5.613], [3.222, 1.47, 8.767], [10.056, 3.236, 5.975], [8.619, 9.182, 4.553], [0.694, 3.13, 3.41], [10.718, 3.677, 8.691], [7.608, 0.663, 5.373], [9.148, 10.262, 2.228], [9.163, 4.486, 3.61], [7.1, 4.02, 9.749], [5.853, 1.736, 9.505], [2.52, 3.76, 7.985], [0.594, 5.397, 5.012], [4.165, 7.985, 1.253], [2.196, 6.622, 3.339], [10.203, 6.303, 10.092], [3.515, 5.341, 4.931], [2.513, 1.096, 4.972], [3.418, 3.32, 3.339], [5.127, 4.981, 8.345], [10.1, 0.295, 6.539], [9.807, 5.557, 7.166], [7.908, 2.047, 7.866], [5.322, 4.686, 2.58], [1.837, 9.706, 7.431], [7.573, 4.577, 7.445], [7.743, 2.759, 2.141], [5.257, 2.379, 1.0], [5.344, 7.112, 3.627], [9.128, 10.172, 8.556], [4.685, 2.966, 6.536], [6.803, 10.084, 7.499], [2.993, 7.388, 9.698], [1.489, 7.507, 0.963], [5.932, 5.464, 5.842], [0.558, 8.31, 5.011], [0.588, 9.749, 1.788], [6.764, 0.275, 2.638], [2.098, 4.721, 1.777], [1.791, 4.822, 10.083], [3.077, 9.951, 10.706], [10.403, 5.155, 1.718], [6.569, 7.841, 6.243], [9.36, 1.804, 3.798], [5.569, 9.623, 4.745], [2.838, 2.476, 0.26], [8.662, 8.955, 0.153], [7.918, 6.81, 8.6], [0.268, 0.981, 9.662], [3.594, 0.278, 2.087], [3.196, 9.103, 3.658], [4.97, 7.522, 8.174], [1.807, 6.288, 7.448], [0.399, 10.798, 4.136], [8.035, 6.562, 4.388], [10.062, 7.61, 2.657], [3.323, 8.029, 6.077], [7.619, 5.922, 1.41], [10.819, 1.483, 1.246], [10.589, 8.367, 7.672]], "Ta": [[10.286, 9.345, 3.552], [6.356, 6.297, 7.486], [10.244, 10.696, 0.522], [8.214, 0.383, 7.139], [7.315, 9.926, 1.247], [3.079, 1.854, 6.767], [0.26, 10.565, 8.169], [3.913, 3.7, 1.469], [8.917, 6.138, 2.696], [4.49, 8.496, 10.087], [3.593, 7.297, 4.33], [0.903, 5.884, 0.563], [1.318, 8.025, 6.663], [6.933, 8.321, 4.391], [1.896, 4.638, 3.857], [7.409, 1.718, 3.818]], "Zr": [[5.039, 9.377, 6.982], [0.379, 1.767, 5.008], [5.628, 6.495, 1.445], [2.585, 9.259, 1.679], [5.147, 3.969, 4.602], [0.735, 4.484, 6.915], [6.143, 3.115, 8.086], [4.237, 0.858, 10.539], [8.721, 4.687, 5.611], [9.355, 8.104, 9.339], [7.294, 2.47, 0.177], [9.858, 3.048, 2.106], [4.104, 0.274, 3.998], [1.543, 2.643, 9.463], [3.285, 5.623, 8.891], [9.024, 4.735, 9.134]]}}, "run_times": ["melt and quench on the learned potential PET-MAD-S 1.6 (with VASP's single points, to correct its pressure), 6 runs (101 to 104 atoms): 6,889 to 23,918 s each on 4 vCPUs (AMD EPYC).", "r²SCAN+rVV10 relaxation in VASP, 6 runs (101 to 104 atoms): 391 to 1,819 s each on 16 vCPUs (AMD EPYC, Intel Xeon).", "r²SCAN response to a field in VASP, 4 runs (101 to 104 atoms): 2,574 to 5,003 s each on 16 vCPUs (AMD EPYC).", "r²SCAN+rVV10 force constants in VASP, 4 runs (101 to 104 atoms): 647 to 906 s each on 16 vCPUs (AMD EPYC).", "r²SCAN+rVV10 elastic constants in VASP, 6 runs (101 to 104 atoms): 787 to 1,692 s each on 16 vCPUs (AMD EPYC, Intel Xeon).", "HSE06 levels in VASP, 4 runs (101 to 104 atoms): 177 to 299 s each on 16 vCPUs (AMD EPYC, Intel Xeon).", "r²SCAN optical spectrum in VASP, 4 runs (101 to 104 atoms): 680 to 1,170 s each on 16 vCPUs (AMD EPYC)."]}